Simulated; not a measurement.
{"fragment": "SiCl4", "formula": "SiCl4", "covered_by": "dmap*, 3 in the cell, or 1.9 a nm²", "abbreviations": {"dmap": "1-dimethylamino-2-propoxide, C5H12NO"}, "face": "NiSi(111)", "about": "Part of a network of reactions for the thermal atomic layer deposition of NiSi on itself. The slab was cut from the crystal at rev-vdW-DF2's lattice (a = 5.156, b = 3.364, c = 5.600 Å), and is 8.2 Å thick, with its lowest 57% of atoms held and Ni and Si outermost. In rev-vdW-DF2 it had the lowest surface energy, by only 1 to 3%, of 39 endings of 9 low-index faces that aren't polar, each in its smallest cell, at chemical potentials midway between those of the film's equilibria with its two neighbouring solids. In rev-vdW-DF2's tests of this slab with Cl, CO and an adatom, a finer k-mesh than the energies' moved an energy of adsorption by up to 0.01 eV (0.8%), a wider cell (where the site was the same) by 0.009 eV (0.7%), and more held layers by 0.03 eV (2.3%), where the percentages are of those energies' mean size.", "method": "Plane-wave PAW DFT in our DFT code. rev-vdW-DF2 made the structures and vibrations, from starts that learned potentials proposed, and r²SCAN+rVV10, optB88-vdW and RPBE are single points on those structures. optB88-vdW is close kin to rev-vdW-DF2, so their agreement shows little. RPBE has no dispersion, so it binds large fragments too weakly, to the slab and to each other. A star marks what is adsorbed. Energies are electronic, with no zero-point energy unless they say so. PET-MAD ran with D3 dispersion. The slab is Ni56Si64, with its lowest 68 atoms held, in a cell of 1.54 nm² by 30 Å, with a dipole correction. Its k-mesh is 2×2 shifted for structures and 3×3 shifted for energies, which are extrapolated from a Gaussian smearing of 0.2 eV. Each energy had a search for lower electronic states. rev-vdW-DF2's also tested for a magnet, and the other methods have spin only where it found one. In a bond or a structure the slab's atoms are marked (s) and the layer's (l), and z is from the slab's highest atom under the layer alone. Atoms count as bonded within 1.22 times the sum of their covalent radii plus 0.1 Å, and hollows of different stacking aren't told apart. Wavenumbers are with the slab held still, so by the reduced mass the stretch of a bond to one of its atoms is too low, by up to about half where that atom is much the lighter. The layer is held still too, so the stretch of a heavy atom's bond to one of its light atoms can be several times too low. The layer's copies are spectators, and whatever the equation names is added to them. Every structure has that same count, which stay whole on the slab but are arranged anew, and its energy is taken against the layer alone, as its own search arranged it, which needn't be the lowest way. What is added can squeeze the spectators into the rest of a small cell, which can cost more than on a wide face at this coverage. Only a metal atom that is added, bare or in a complex, may bond to spectators, and not if one of its ligands is their like. Any other bond to one counts as another species, and so as another step. Whether such a layer would form, or last at a process's temperature, isn't tested here.", "the_layer_alone_in_rev-vdW-DF2": {"copies_by_their_bonds": {"N to 1 Si; O to 1 Si": 3}}, "known_errors": ["Against 9 binding energies of H, O and small molecules on Ru, Rh and Ir, derived from measurements, the mean absolute error was 0.33 eV (29% of the mean size) in rev-vdW-DF2, 0.49 (43%) in r²SCAN+rVV10, 0.33 (29%) in optB88-vdW and 0.29 (25%) in RPBE. In rev-vdW-DF2, all of them were too strong. RPBE's error is mostly that of NH₃ and two alkanes, which it binds too weakly or not at all. In rev-vdW-DF2, 7 differences between them of over 0.2 eV (0.61 on average) were 25% off, and 100% had the right sign. So rev-vdW-DF2 missed our pass mark (0.2 eV and 25%, with differences under 50% off and 85% right in sign). Trends between faces are barely tested. No measured case had a halogen, a precursor or a large ligand, or was on Mo or a compound.", "That check is of clean faces. Among spectators only two values were checked, water's binding among O on Ru and CO's barrier to burning among O on Rh (with 0.44 of a layer, against the measured 0.5), and the mean absolute error was 0.18 eV (20% of the mean size) in rev-vdW-DF2, 0.33 (37%) in r²SCAN+rVV10, 0.18 (21%) in optB88-vdW and 0.27 (30%) in RPBE. These are too few for a pass.", "A lower arrangement may exist. A fragment that is no step's reactant has seldom had such a start.", "Of 161 random states and tops on covered faces, a search twice as long from another seed found one lower by over 0.1 eV for 29 (18%), by 1.12 eV at most, and only a higher one for 25. It found one for 1 of the 2 that had none.", "In 14 random cases with no spin in the narrower cells, VASP's r²SCAN+rVV10 gave the saddles' heights over their two ends within 0.008 eV of this program's on average (1.0% of their mean size), and 0.04 eV at worst."], "search": "The learned potential PET-MAD relaxed 56 starts, and then 32 changes to the lowest. The starts brought the free molecule down onto the layer or into a hole in it, or took its poses from the clean face, so a lower form may lie behind a barrier. Another learned potential relaxed the lowest again. DFT relaxed 4 of the proposed structures.", "reaction": "SiCl4(g) → SiCl4*", "its_energy_eV": {"covered": {"rev-vdW-DF2": -0.45, "r²SCAN+rVV10": -0.46, "optB88-vdW": -0.64, "RPBE": 0.35, "range": "0.99 eV, 208% of their mean size (0.19 eV without RPBE)", "signs": "differ, but only by RPBE's"}, "clean": {"rev-vdW-DF2": -0.41, "r²SCAN+rVV10": -0.44, "optB88-vdW": -0.52, "RPBE": 0.24}}, "rise_from_the_clean_face_eV": {"rev-vdW-DF2": -0.05, "r²SCAN+rVV10": -0.03, "optB88-vdW": -0.12, "RPBE": 0.11, "range": "0.23 eV, of values near zero (0.09 eV without RPBE)", "signs": "differ, but only by RPBE's"}, "in_rev-vdW-DF2": {"bonded": "it lies clear of the slab", "bonded_on_the_clean_face": "no bond to the slab", "bonds_to_the_slab_Å": "none, and the nearest contact is 3.59 Å", "own_bonds_Å": {"Cl1–Si2": 2.05, "Si2–Cl3": 2.02, "Si2–Cl4": 2.05, "Si2–Cl5": 2.04}, "bader_charge_e": -0.05, "bader_charges_e": {"Cl1": -0.73, "Si2": 2.84, "Cl3": -0.71, "Cl4": -0.73, "Cl5": -0.72}, "work_function_eV": {"the_layer_alone": 2.56, "with_it": 2.77}, "wavenumbers_cm-1": "15 18 24 32 45 68 141 145 202 206 208 374 566 575 599", "to_the_nearest_spectators_Å": ["Cl3–H(l) 2.67", "Cl3–H(l) 2.76", "Cl3–O(l) 3.13"], "structure_Å": "Cl1 0.00 0.00 5.47; Si2 0.83 -1.84 5.12; Cl3 0.92 -2.19 3.13; Cl4 -0.33 -3.26 6.04; Cl5 2.71 -1.88 5.93; H(l) 2.18 -0.02 2.22; H(l) -1.73 -2.10 2.32; O(l) 0.17 -4.71 1.43"}, "notes": ["Some of the clean face's values are from a cell of another width."], "run_times": ["a search for a fragment's layers with the learned potential PET-MAD (272 atoms): 9,160 s on 16 vCPUs (AMD EPYC).", "anneals by molecular dynamics, and relaxations with a learned potential, and not DFT (177 atoms): 153 s on one shared H100.", "relaxations with a learned potential, and not DFT, 2 runs (177 to 182 atoms): 2 s each on one shared H100.", "rev-vdW-DF2 relaxation of a slab in our DFT code, 8 runs (177 to 182 atoms): 172 to 1,583 s each on 16 vCPUs (AMD EPYC, Intel Xeon).", "rev-vdW-DF2 single point on a slab in our DFT code, with a search for lower electronic states, 3 runs (177 to 182 atoms): 82 to 1,518 s each on 16 vCPUs (AMD EPYC, Intel Xeon).", "a search for a fragment's poses with the learned potential PET-MAD (125 atoms): 670 s on 16 vCPUs (AMD EPYC).", "a search for a fragment's poses among spectators with the learned potential PET-MAD (182 atoms): 799 s on 16 vCPUs (Intel Xeon).", "r²SCAN+rVV10 single point on a slab in our DFT code, with a search for lower electronic states, 2 runs (177 to 182 atoms): 434 to 461 s each on 16 vCPUs (AMD EPYC).", "optB88-vdW single point on a slab in our DFT code, with a search for lower electronic states, 2 runs (177 to 182 atoms): 207 to 419 s each on 16 vCPUs (AMD EPYC, Intel Xeon).", "RPBE single point on a slab in our DFT code, with a search for lower electronic states, 2 runs (177 to 182 atoms): 91 to 135 s each on 16 vCPUs (AMD EPYC).", "rev-vdW-DF2 force constants of an adsorbate by finite differences in our DFT code (182 atoms): 1,156 s on 16 vCPUs (AMD EPYC)."]}